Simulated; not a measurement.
{"formula": "K2ThCl8", "space_group": "C2/m", "property": "electric field gradients and quadrupole couplings", "method": {"name": "r²SCAN+rVV10", "program": "dft", "known_error": "In our tests on 74 crystals, 83 quadrupole couplings of various elements lay typically 10% from the measured ones, and within 25% four times in five, though small ones can be far off."}, "notes": ["The gradients are for atoms at rest. Vzz is the tensor's principal value of largest size. A coupling is the size of eQVzz/h, for the isotope's tabulated quadrupole moment Q (Stone, IAEA, INDC(NDS)-0833, 2021). A site's number counts its element's sites in the structure's order.", "Spin–orbit coupling is left out, which can move the gradients at and beside Th. In our tests it moved some heavy elements' by next to nothing, and Bi's in Bi₂Se₃ by over half.", "We haven't compared a gradient at Th with measurement, so the known error doesn't cover it.", "The remaining notes are on the crystal's structure and ground state.", "The gap of a halide in r²SCAN+rVV10 is typically 25 to 35% too narrow, by our tests."], "caution": "Some of these results are doubtful; see the notes after them.", "structure": {"cell": {"a": 11.21, "b": 9.184, "c": 7.962, "beta": 115.53}, "sites": [["K", "4i", 0.2668, 0, 0.62], ["Th", "2a", 0, 0, 0], ["Cl", "4i", 0.2346, 0, 0.9823], ["Cl", "4i", 0.4266, 0, 0.3661], ["Cl", "8j", 0.0915, 0.1979, 0.2759]], "relaxed_in": "r²SCAN+rVV10", "starting_structure": "a calculated one from the Alexandria database"}, "values": {"sites": {"K": {"Vzz_1e21_V_per_m2": 1.41, "asymmetry": 0.19, "isotope": "39K", "quadrupole_coupling_size_MHz": 2.05, "highest_NQR_line_MHz": 1.03}, "Th": {"Vzz_1e21_V_per_m2": 9.81, "asymmetry": 0.89, "isotope": "229Th", "quadrupole_coupling_size_MHz": 738, "highest_NQR_line_MHz": 199}, "Cl1": {"Vzz_1e21_V_per_m2": -4.03, "asymmetry": 0.34, "Vzz_axis": "along b", "isotope": "35Cl", "quadrupole_coupling_size_MHz": 7.96, "highest_NQR_line_MHz": 4.06}, "Cl2": {"Vzz_1e21_V_per_m2": 52.4, "asymmetry": 0.08, "Vzz_axis": "towards a neighbouring Cl", "isotope": "35Cl", "quadrupole_coupling_size_MHz": 104, "highest_NQR_line_MHz": 51.9}, "Cl3": {"Vzz_1e21_V_per_m2": 2.97, "asymmetry": 0.57, "Vzz_axis": "towards a neighbouring Th", "isotope": "35Cl", "quadrupole_coupling_size_MHz": 5.87, "highest_NQR_line_MHz": 3.09}}}, "ground_state": {"method": "r²SCAN+rVV10", "program": "dft", "energy_above_hull_meV_per_atom": 68, "magnetic_order": "none"}, "notes_on_the_results": {"notes": ["By Löwdin's projections, Cl1's p orbital along the axis of Vzz holds 1.88 electrons, and the two across it 1.79 each on average; Cl2's p orbital along the axis of Vzz holds 1.10 electrons, and the two across it 1.98 each on average; Cl3's p orbital along the axis of Vzz holds 1.77 electrons, and the two across it 1.87 each on average. These counts move charge from anions to cations, so they compare only between sites with like neighbours, and to about 0.03 electron. In our tests such counts followed large changes of a gradient, but not always those of about 10%.", "Where the asymmetry is near 1, Vzz's sign and axis say little."]}, "run_times": {"this_property": ["r²SCAN+rVV10 single point with electric field gradients (11 atoms, 100 k-points): 15 s on 16 vCPUs (Intel Xeon).", "r²SCAN+rVV10 single point (11 atoms, 100 k-points): 8 s on 16 vCPUs (AMD EPYC).", "Together these used 6.1 vCPU-minutes."]}}